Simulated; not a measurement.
{"formula": "CoPdPt2", "space_group": "R-3m", "property": "Bader charges", "method": {"name": "r²SCAN, with Bader's analysis of the density", "program": "our DFT code", "known_error": "In our tests on over 100 crystals, our DFT code's and VASP's mean charges of an element differed by 0.01 e in the median, and by about 0.3 e at most, in perchlorates, where our DFT code's match a calculation with all the electrons."}, "notes": ["A Bader charge is not an oxidation state: in a salt it's usually smaller, and in an alloy it also counts how the atoms share the space.", "Our own script averages the atoms' charges, and gives any maximum of the density on a bond between two like atoms of a non-metal or metalloid to those atoms.", "Electrons between the atoms, as in an electride, count as an atom's unless the density has a maximum there.", "The values leave out spin–orbit coupling.", "The remaining notes are on the crystal's structure and ground state.", "r²SCAN puts the magnetic metals Cr, Fe and Co too low in energy beside many of their compounds, so one that has been made can seem unstable, most of all where that element is among its competing phases.", "r²SCAN can give a metal moments that are too large, or that the real one lacks, and can choose the wrong order."], "structure": {"cell": {"a": 2.726, "c": 26.656}, "sites": [["Co", "3a", 0, 0, 0], ["Pd", "3b", 0, 0, 0.5], ["Pt", "6c", 0, 0, 0.2554]], "relaxed_in": "r²SCAN", "starting_structure": "a calculated one from the Alexandria database"}, "values": {"mean_charges_e": {"Co": 0.55, "Pd": 0.04, "Pt": -0.3}, "mean_basin_volumes_Å3": {"Co": 10.4, "Pd": 14.4, "Pt": 16.1}}, "ground_state": {"method": "r²SCAN", "program": "our DFT code", "energy_above_hull_meV_per_atom": 31, "magnetic_order": "ferromagnetic"}, "notes_on_the_results": {"notes": ["The remaining notes are on the crystal's structure and ground state.", "The crystal lies 31 meV per atom above another structure of this formula, one built by analogy with a form of CoNiPt₂, in space group P4/mmm."]}, "run_times": {"this_property": ["Our DFT code, r²SCAN single point with Bader charges (4 atoms, 5,776 k-points, spin-polarised): 60 s on 16 vCPUs (Intel Xeon)."]}}